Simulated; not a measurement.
{"material": "MoN on AlGaN₂(000-1)", "family": "contacts to nitride semiconductors", "design": {"semiconductor": "AlGaN2", "face": "(000-1)", "contact": "MoN"}, "name": "MoN on AlGaN₂(000-1)", "semiconductor": "AlGaN2", "semiconductor_face": "(000-1)", "contact": "MoN", "contact_structure": "rock salt", "contact_space_group": "Fm-3m", "spin": "none, so any magnetic order is left out", "terminating_element": null, "segregated_element": null, "method": "Periodic cells of alternating semiconductor and contact, each with two interfaces and its own orientation of the contact, which takes the strain. The learned potential PET-MAD chose each cell's endings and arrangement. Our DFT code then relaxed all but the semiconductor's middle in r²SCAN (PAW, 480 eV). A barrier joins r²SCAN's Fermi level to the bulk's HSE06 band edges through the electrostatic potential in that middle, with spin–orbit coupling in the valence edge. It is the named face's, and the interface energy is the mean of that face's and the opposite one's. The interface energy is against the bulk semiconductor and a bulk supercell of the strained contact that is free to distort, at the chemical potentials given, which are in the middle of any range that is left free, and against the pure element for any added atoms. That supercell has the area in which the cell was searched, and is at least 8 Å thick. The interface energy with no reservoir has each cell at the potentials that favour it least, of those that the two crystals allow with the difference between the two mixed elements held as given. A relaxation has settled once its forces are under 0.12 eV/Å and the next step promises under 0.03 eV, or once they are under 0.35 eV/Å and two steps have gained under 0.03 eV.", "check_against_measurements": {"summary": "This method failed its comparison with measurements on such contacts. Against published electron barriers of 13 contacts on GaN and AlN, it was 1.16 eV off (root mean square), though studies of n-type and p-type layers differ by more than that among themselves. Within one study, the difference between two contacts was 1.00 eV off, which is worse than the 0.42 eV of predicting none. AlGaN₂, BN, most compounds and interface energies are unchecked. That comparison came before the search was made to favour stoichiometric faces, and a rerun of most of its cases was still worse than predicting none. The calculated gaps of GaN and AlN are 3.15 and 5.61 eV, against a measured 3.43 (Liu et al., MRS Proceedings) and 6.02 (Physical Review B 82, 075208, 2010). So these values are this method's, and aren't known to be a real contact's.", "properties": {}}, "notes": ["with one cell, the barrier is that of the arrangement found, and another search could give a different one", "across this face the ordered alloy is a stack of pure planes, and each face is tried with only three of its four endings, so which parent compound's layer the contact meets, and a surplus of up to a plane, needn't be a preference", "on this polar face the barrier is rough, as the potential's slope in the semiconductor's middle is followed in a straight line to the face", "every interface is clean and at 0 K; the search lets the outer 3 to 4 Å of each crystal mix, which for a reactive metal can take up most or all of the contact, as that may be only 11 Å thick", "the search is short and can miss the lowest arrangement, and the barriers have no image lowering or band bending", "the k-mesh is shifted to leave out the zone's centre, so states at a band's very edge aren't sampled; a negative barrier means that the Fermi level lies in the band, and its size is rough", "VASP supplied the band edges' small steps from the k-mesh to the true extrema, and the spin–orbit shift", "the two mixed elements' chemical potentials differ as the energies of formation of AlN and GaN do, or as nearly as the contact allows", "AlGaN₂ is an ordered crystal, which stands for the alloy with equal parts", "the search could add or remove outer atoms, so the element that meets the contact needn't be the one that usually ends this face"], "electron_barrier_eV": 2.6, "hole_barrier_eV": 1.58, "hse06_band_gap_eV": 4.18, "interface_energy_J_per_m2": 0.04, "interface_energy_with_no_reservoir_J_per_m2": 0.09, "values_are": "means over the cells", "cells_without_a_result": 0, "barrier_standard_error_eV": 0.27, "barrier_standard_error_is": "from the 0.27 eV by which such a contact's cells usually scatter", "chemical_potentials_against_the_elements_eV": {"Al": -3.16, "Ga": -1.21, "N": -0.08, "Mo": -0.08}, "cells": [{"contact_face": "(111)", "contact_strains_percent": [2.9, 2.9], "area_angstrom2": 25.7, "formula": "Al12Ga12Mo19N45", "electron_barrier_eV": 2.6, "hole_barrier_eV": 1.58, "interface_energy_J_per_m2": 0.04, "rough_electron_barrier_at_the_opposite_face_eV": 1.22, "k_mesh": [6, 6, 1], "largest_force_eV_per_angstrom": 0.154, "relaxation_settled": true, "thickest_mixed_layer_angstrom": 0.0, "contact_atoms": 37, "contact_atoms_over_3.6_angstrom_from_the_semiconductors": 21, "structure_from_the_learned_potential": {"lattice_angstrom": [[4.718, 2.724, 0.0], [-4.718, 2.724, 0.0], [-1.311, -1.043, 37.636]], "species": ["Mo", "Mo", "Mo", "N", "N", "N", "Mo", "Mo", "Mo", "N", "N", "N", "Ga", "Ga", "Ga", "N", "N", "N", "Al", "Al", "Al", "N", "N", "N", "Ga", "Ga", "Ga", "N", "N", "N", "Al", "Al", "Al", "N", "N", "N", "Ga", "Ga", "Ga", "N", "N", "N", "Al", "Al", "Al", "N", "N", "N", "Ga", "Ga", "Ga", "N", "N", "N", "Al", "Al", "Al", "N", "N", "N", "Mo", "N", "N", "N", "Mo", "Mo", "Mo", "N", "N", "N", "Mo", "Mo", "Mo", "N", "N", "N", "Mo", "Mo", "Mo", "N", "N", "N", "Mo", "Mo", "Mo", "N", "N", "N"], "cartesian_positions_angstrom": [[-2.552, 3.288, -13.468], [-1.23, 0.929, -13.24], [0.15, 3.316, -13.244], [0.63, 1.448, -12.447], [1.803, 4.234, -12.237], [-1.189, 4.49, -12.237], [-1.443, 2.648, -11.044], [1.271, 2.682, -10.838], [-0.118, 0.281, -10.832], [-3.086, 3.595, -9.946], [-0.034, 3.734, -9.861], [3.038, 3.609, -9.86], [-3.128, 3.622, -7.96], [-0.0, 3.644, -7.902], [3.134, 3.627, -7.902], [-1.572, 2.724, -7.284], [0.01, 0.014, -7.281], [1.565, 2.708, -7.281], [-1.574, 2.725, -5.375], [0.005, 0.004, -5.375], [1.572, 2.717, -5.374], [-3.144, 3.63, -4.812], [-1.574, 0.906, -4.821], [-0.0, 3.632, -4.821], [-3.145, 3.632, -2.846], [-1.573, 0.908, -2.846], [0.0, 3.632, -2.846], [-1.573, 2.724, -2.178], [0.0, 0.0, -2.178], [1.573, 2.724, -2.178], [-1.573, 2.724, -0.286], [0.0, 0.0, -0.286], [1.573, 2.724, -0.286], [-3.145, 3.632, 0.286], [-1.573, 0.908, 0.286], [0.0, 3.632, 0.286], [-3.145, 3.632, 2.252], [-1.573, 0.908, 2.252], [0.0, 3.632, 2.252], [-1.573, 2.724, 2.919], [0.0, 0.0, 2.919], [1.573, 2.724, 2.919], [-1.572, 2.725, 4.814], [0.001, -0.001, 4.814], [1.576, 2.725, 4.814], [-3.148, 3.633, 5.387], [-1.569, 0.91, 5.387], [0.001, 3.628, 5.386], [-1.559, 0.916, 7.351], [0.002, 3.619, 7.352], [1.561, 0.915, 7.352], [-0.001, 5.424, 8.009], [-1.593, 2.738, 8.009], [1.596, 2.736, 8.007], [0.0, 5.344, 9.897], [-1.662, 2.781, 9.897], [1.667, 2.775, 9.895], [1.46, 0.968, 10.479], [0.01, 3.503, 10.481], [-1.464, 0.979, 10.484], [0.006, 1.822, 11.906], [-1.47, 2.821, 13.002], [1.573, 2.584, 13.009], [4.622, 2.767, 13.013], [2.924, 3.734, 13.756], [0.205, 3.769, 13.879], [-3.121, 3.378, 13.883], [-1.475, 0.853, 15.712], [1.63, 1.085, 15.823], [-0.139, 3.519, 15.82], [-0.138, 1.706, 17.063], [-3.174, 1.837, 16.115], [3.181, 1.997, 17.066], [0.424, -0.232, 17.8], [1.515, 2.622, 18.162], [-1.502, 2.833, 18.163], [-0.162, 3.963, 19.386], [1.213, 0.899, 19.385], [-1.558, 0.91, 19.248], [-0.095, 2.077, 20.465], [-3.043, 1.766, 20.346], [2.881, 1.787, 20.466], [-0.354, 0.216, 21.581], [0.987, 3.305, 21.937], [-2.359, 2.955, 21.933], [-0.668, 3.902, 22.939], [1.019, 1.371, 22.939], [-1.856, 1.081, 22.74]]}, "structure_relaxed_in_r2scan": {"lattice_angstrom": [[4.718, 2.724, 0.0], [-4.718, 2.724, 0.0], [-1.344, -1.023, 37.422]], "species": ["Mo", "Mo", "Mo", "N", "N", "N", "Mo", "Mo", "Mo", "N", "N", "N", "Ga", "Ga", "Ga", "N", "N", "N", "Al", "Al", "Al", "N", "N", "N", "Ga", "Ga", "Ga", "N", "N", "N", "Al", "Al", "Al", "N", "N", "N", "Ga", "Ga", "Ga", "N", "N", "N", "Al", "Al", "Al", "N", "N", "N", "Ga", "Ga", "Ga", "N", "N", "N", "Al", "Al", "Al", "N", "N", "N", "Mo", "N", "N", "N", "Mo", "Mo", "Mo", "N", "N", "N", "Mo", "Mo", "Mo", "N", "N", "N", "Mo", "Mo", "Mo", "N", "N", "N", "Mo", "Mo", "Mo", "N", "N", "N"], "cartesian_positions_angstrom": [[-2.6, 3.318, -13.428], [-1.273, 0.937, -13.249], [0.113, 3.348, -13.239], [0.601, 1.47, -12.384], [1.757, 4.278, -12.216], [-1.255, 4.51, -12.204], [-1.5, 2.68, -11.084], [1.282, 2.703, -10.856], [-0.124, 0.268, -10.858], [-3.149, 3.634, -9.918], [-0.047, 3.689, -9.866], [3.073, 3.645, -9.866], [-3.133, 3.625, -7.957], [-0.002, 3.639, -7.918], [3.139, 3.631, -7.918], [-1.574, 2.725, -7.28], [0.006, 0.008, -7.282], [1.569, 2.716, -7.282], [-1.573, 2.725, -5.379], [0.002, 0.004, -5.381], [1.571, 2.719, -5.381], [-3.144, 3.63, -4.81], [-1.575, 0.908, -4.815], [0.001, 3.634, -4.815], [-3.145, 3.632, -2.846], [-1.573, 0.908, -2.846], [0.0, 3.632, -2.846], [-1.573, 2.724, -2.178], [0.0, 0.0, -2.178], [1.573, 2.724, -2.178], [-1.573, 2.724, -0.286], [0.0, 0.0, -0.286], [1.573, 2.724, -0.286], [-3.145, 3.632, 0.286], [-1.573, 0.908, 0.286], [0.0, 3.632, 0.286], [-3.145, 3.632, 2.252], [-1.573, 0.908, 2.252], [0.0, 3.632, 2.252], [-1.573, 2.724, 2.919], [0.0, 0.0, 2.919], [1.573, 2.724, 2.919], [-1.568, 2.724, 4.816], [-0.0, 0.002, 4.816], [1.572, 2.72, 4.817], [-3.144, 3.628, 5.381], [-1.573, 0.909, 5.38], [0.004, 3.633, 5.38], [-1.556, 0.915, 7.347], [0.002, 3.616, 7.349], [1.562, 0.912, 7.35], [0.0, 5.42, 8.001], [-1.591, 2.736, 8.001], [1.599, 2.735, 7.993], [0.003, 5.35, 9.901], [-1.653, 2.77, 9.9], [1.663, 2.771, 9.888], [1.469, 0.967, 10.463], [0.014, 3.505, 10.462], [-1.47, 0.97, 10.472], [0.026, 1.826, 11.93], [-1.453, 2.846, 12.964], [1.595, 2.573, 12.963], [4.629, 2.756, 12.958], [2.935, 3.709, 13.709], [0.203, 3.772, 13.847], [-3.103, 3.367, 13.844], [-1.329, 0.708, 15.513], [1.595, 1.09, 15.709], [-0.131, 3.549, 15.707], [-0.243, 1.788, 16.855], [-3.051, 1.796, 16.344], [3.042, 2.014, 16.911], [0.247, -0.144, 17.64], [1.381, 2.862, 17.905], [-1.765, 2.826, 17.912], [-0.363, 4.046, 19.208], [1.037, 1.06, 19.168], [-1.696, 0.995, 19.12], [-0.331, 2.181, 20.302], [-3.237, 1.895, 20.139], [2.677, 1.943, 20.31], [-0.54, 0.33, 21.382], [0.83, 3.413, 21.737], [-2.531, 3.05, 21.736], [-0.815, 4.048, 22.778], [0.815, 1.435, 22.779], [-2.022, 1.189, 22.557]]}}], "notes_on_the_results": {"notes": ["at this strain the contact's ideal crystal is unstable, and distorts in the cell as it does in the bulk; the interface energy is rough, since a thin film needn't distort just as that bulk does, and each 0.03 eV an atom between them is worth about 0.3 J/m², or 35% of a typical 1 J/m²", "the search could add or remove atoms at the chemical potentials given, as if from a reservoir, and the interface energy includes what that gained; had the two crystals been their only source, with pure elements left over or the alloy's proportions shifted, the same cells would give 0.09 J/m², or less if those elements reacted in turn", "the learned potential has this contact's own cell up to 44% from r²SCAN's, so its choice of cells is less sure"]}, "run_times": ["structure search with the learned potential PET-MAD, 3 runs (87 to 192 atoms): 450 to 1,357 s each on 16 vCPUs (AMD EPYC).", "r²SCAN relaxation in our DFT code (88 atoms): 314 s on 16 vCPUs (AMD EPYC).", "r²SCAN single point in our DFT code (88 atoms): 187 s on 16 vCPUs (AMD EPYC).", "relaxation of the strained bulk contact with the learned potential PET-MAD (2 atoms): 20 s on 4 vCPUs (AMD EPYC).", "relaxations of a shaken bulk supercell with the learned potential PET-MAD (24 atoms): 33 s on 16 vCPUs (Intel Xeon).", "r²SCAN relaxation of a bulk supercell of the contact in our DFT code (24 atoms): 53 s on 16 vCPUs (Intel Xeon).", "r²SCAN single point of a bulk supercell of the contact in our DFT code, 2 runs (24 atoms): 12 to 42 s each on 16 vCPUs (AMD EPYC, Intel Xeon).", "r²SCAN single points of the bulk references in our DFT code (2 atoms): 6 s on 16 vCPUs (AMD EPYC)."]}